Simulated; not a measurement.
{"film": "amorphous In–Ga–Zn oxide (In:Ga:Zn = 3:2:1)", "defect": "none", "method": "Plane-wave PAW DFT in VASP 6.6.1, with the potentials In_d, Ga_d_GW, Zn, O and H, at 450 eV, in a periodic amorphous cell of about 72 metal atoms, made self-consistent at the one k-point (¼, ¼, ¼). Each run begins with a rough one in PBEsol, which in a charged cell gives a BRMIX warning, as it starts from neutral atoms. Every run is a single point at a structure that r²SCAN relaxed in our DFT code, in a cell that a learned potential had quenched. r²SCAN and LAK are meta-GGAs, and HSE06 is a screened hybrid. A quadrupole coupling, as NMR sees it, is C_Q = eQV_zz/h, where V_zz is the largest principal value in size of the electric field gradient at the nucleus, with the atoms at rest and no spin. η is that tensor's asymmetry, from 0 to 1, and near 1 the sign of C_Q means little. Q is 2.85783 for ²H, −25.58 for ¹⁷O, 772 for ¹¹⁵In, 107 for ⁷¹Ga and 122 for ⁶⁷Zn, in mb (Pyykkö, Mol. Phys. 116, 1328, 2018), the last good to 8%. The cores are frozen, so their polarisation is left out. Semicore r²SCAN frees the s and p shells under the metals' d shells, with their _sv_GW potentials at 520 eV. In, Ga and Zn count as bonded to O within 2.65, 2.35 and 2.5 Å, and to H within 2.45, 2.2 and 2.25, and H to O within 1.3.", "film's_making": "The film is modelled by 8 cubic, periodic and stoichiometric cells of 174 atoms, with no surface and no hydrogen of their own. A learned potential cooled each from a melt, at 10 K/ps from 1,900 to 700 K, at no pressure. r²SCAN relaxed the cells to zero pressure, though a cube keeps a shear stress of about 1 GPa, and aged them: it put a vacancy (neutral, and +2) or a proton at each O, or a hydride beside each metal atom, relaxed, undid that and relaxed again, and kept any form that was over 0.04 eV lower with no O–O or metal–metal bond. A wider search can still find lower ones. A sputtered or ALD film isn't made so, and its structure may differ.", "known_errors": "Against PySCF's r²SCAN with all electrons in 11 small molecules, the gradients at In, Ga and Zn were on average 10 to 12% too small with the usual potentials, and 2 to 4% with semicore ones, which free the next s and p shells. With either they were about 4% too small at O, and 3% too large at H. In four cells of amorphous InGaZnO₄, semicore potentials raised In's by 10%, Ga's by 9% and Zn's by 4%. No value here is corrected for that. In five defects' cells with the usual potentials, a cutoff of 600 eV or four k-points moved an element's in r²SCAN by under 1% on average. No larger cell was tried, and no second code has repeated a film.", "lab_check": "Against seven measured couplings of Zn, Ga and O in crystalline oxides and hydroxides, r²SCAN's median miss was 20%, which misses our bar of 15%, LAK's 20% and HSE06's 18%. r²SCAN's were 20 to 26% too small at three Ga, 43% at the one Zn, and up to 17% too large at three O. With semicore potentials, which we tried afterwards, its median miss was 18%. We found none at In or H, or in a film.", "series": "Quadrupole couplings: perfect cells of amorphous In–Ga–Zn oxide (In:Ga:Zn = 3:2:1)", "cell": {"name": "cell 2", "atoms": "In36 Ga24 Zn12 O102", "side_Å": 13.08, "film's_density_g/cm³": 6.15}, "¹¹⁵In": {"columns": "the atom (and its neighbours), its shortest and longest bonds in Å, C_Q in MHz in r²SCAN, LAK, HSE06 and semicore r²SCAN, and η in r²SCAN", "rows": ["0 (4 O) 1.99 2.17 -341 -338 -365 -371 0.81", "1 (5 O) 2.07 2.22 247 244 261 280 0.20", "2 (6 O) 2.11 2.32 211 210 222 235 0.32", "3 (5 O) 2.04 2.24 -256 -252 -273 -280 0.52", "4 (6 O) 2.11 2.57 283 282 297 298 0.11", "5 (5 O) 2.10 2.24 230 227 243 267 0.37", "6 (6 O) 2.03 2.38 -279 -278 -295 -282 0.96", "7 (6 O) 2.10 2.30 251 248 263 276 0.72", "8 (5 O) 2.06 2.30 344 340 359 371 0.12", "9 (6 O) 2.11 2.39 -157 -157 -164 -161 0.31", "10 (6 O) 2.12 2.27 157 155 165 169 0.81", "11 (6 O) 2.06 2.41 -217 -216 -228 -238 0.66", "12 (6 O) 2.13 2.26 -65 -64 -70 -78 0.75", "13 (6 O) 2.13 2.29 141 139 149 147 0.48", "14 (5 O) 2.09 2.35 82 82 86 100 0.67", "15 (5 O) 2.07 2.17 196 193 207 217 0.66", "16 (6 O) 2.13 2.33 178 177 187 200 0.40", "17 (5 O) 2.02 2.54 238 236 253 250 0.89", "18 (6 O) 2.06 2.27 -236 -236 -249 251 0.90", "19 (6 O) 2.06 2.41 268 268 280 289 0.78", "20 (5 O) 2.09 2.26 -178 -175 -187 -205 0.71", "21 (6 O) 2.11 2.23 -121 -119 -129 -130 0.67", "22 (6 O) 2.12 2.28 141 138 149 153 0.97", "23 (5 O) 2.03 2.44 -270 -267 -285 -289 0.19", "24 (6 O) 2.10 2.45 -245 -244 -257 -259 0.61", "25 (6 O) 2.13 2.38 158 157 165 179 0.65", "26 (5 O) 2.10 2.19 -178 -177 -190 -205 0.65", "27 (6 O) 2.05 2.44 326 324 342 348 0.90", "28 (5 O) 2.04 2.23 -194 -191 -204 -214 0.30", "29 (5 O) 2.03 2.27 125 125 131 140 0.83", "30 (5 O) 2.09 2.21 -245 -243 -256 266 0.96", "31 (5 O) 2.06 2.44 205 204 216 -209 0.93", "32 (6 O) 2.07 2.41 272 268 286 293 0.83", "33 (4 O) 2.06 2.10 241 238 254 273 0.64", "34 (5 O) 2.03 2.36 -162 -160 -169 -176 0.87", "35 (5 O) 2.06 2.34 -214 -211 -228 -228 0.44"], "mean_size_of_C_Q_MHz": {"all": {"r²SCAN": 213, "LAK": 211, "HSE06": 224, "semicore r²SCAN": 231}, "the 16 with 5 O": {"r²SCAN": 210, "LAK": 208, "HSE06": 222, "semicore r²SCAN": 231}, "the 18 with 6 O": {"r²SCAN": 206, "LAK": 204, "HSE06": 217, "semicore r²SCAN": 222}}}, "⁷¹Ga": {"columns": "the atom (and its neighbours), its shortest and longest bonds in Å, C_Q in MHz in r²SCAN, LAK, HSE06 and semicore r²SCAN, and η in r²SCAN", "rows": ["36 (4 O) 1.81 1.90 17.6 17.7 18.5 19.1 0.63", "37 (6 O) 1.94 2.06 7.0 7.1 7.2 7.5 0.79", "38 (4 O) 1.81 1.88 11.7 11.8 12.3 13.0 0.85", "39 (4 O) 1.84 1.90 23.6 23.5 24.3 25.5 0.60", "40 (5 O) 1.80 2.06 -25.5 -25.6 -26.7 -27.6 0.68", "41 (4 O) 1.79 1.86 13.5 13.4 13.9 14.6 0.96", "42 (4 O) 1.81 1.94 26.6 26.8 27.4 28.4 0.53", "43 (4 O) 1.78 1.91 -24.9 -24.8 -26.0 -26.9 0.68", "44 (4 O) 1.81 1.99 28.1 28.4 29.3 30.5 0.42", "45 (4 O) 1.81 1.88 28.0 27.9 29.0 30.5 0.85", "46 (5 O) 1.85 2.07 11.1 11.3 11.7 13.0 0.65", "47 (6 O) 1.92 2.17 -6.8 -6.8 -7.0 -7.2 0.89", "48 (5 O) 1.88 2.04 -7.3 -7.4 -7.7 -8.1 0.62", "49 (4 O) 1.85 1.90 10.7 10.7 11.3 11.5 0.53", "50 (5 O) 1.85 2.24 -13.4 -13.6 -14.1 -15.2 0.40", "51 (4 O) 1.83 1.89 9.1 9.2 9.7 10.0 0.65", "52 (4 O) 1.84 1.90 18.8 18.9 19.4 20.7 0.55", "53 (4 O) 1.79 1.94 23.5 23.7 24.6 25.2 0.32", "54 (4 O) 1.83 1.86 -10.9 -10.9 -11.3 -12.3 0.98", "55 (4 O) 1.80 1.91 -20.9 -20.8 -21.8 -23.1 0.35", "56 (4 O) 1.80 1.88 18.8 18.8 19.4 19.8 0.38", "57 (4 O) 1.78 1.90 -22.4 -22.7 -23.3 -24.6 0.25", "58 (5 O) 1.86 2.24 11.0 11.2 11.5 11.6 0.68", "59 (5 O) 1.85 2.00 17.7 17.8 18.2 19.2 0.62"], "mean_size_of_C_Q_MHz": {"all": {"r²SCAN": 17.0, "LAK": 17.1, "HSE06": 17.7, "semicore r²SCAN": 18.6}, "the 16 with 4 O": {"r²SCAN": 19.3, "LAK": 19.4, "HSE06": 20.1, "semicore r²SCAN": 21.0}, "the 6 with 5 O": {"r²SCAN": 14.3, "LAK": 14.5, "HSE06": 15.0, "semicore r²SCAN": 15.8}}}, "⁶⁷Zn": {"columns": "the atom (and its neighbours), its shortest and longest bonds in Å, C_Q in MHz in r²SCAN, LAK, HSE06 and semicore r²SCAN, and η in r²SCAN", "rows": ["60 (4 O) 1.87 2.27 35.0 35.6 -36.4 -36.1 0.98", "61 (4 O) 1.92 2.13 21.2 21.7 21.7 22.5 0.47", "62 (5 O) 1.93 2.18 25.7 26.3 25.8 26.8 0.77", "63 (5 O) 2.01 2.18 17.2 17.6 17.5 18.2 0.84", "64 (5 O) 1.93 2.12 24.8 25.2 24.8 25.9 0.37", "65 (4 O) 1.89 2.05 21.2 21.5 21.4 21.2 0.63", "66 (4 O) 2.03 2.11 15.2 15.6 15.6 15.6 0.64", "67 (5 O) 1.97 2.47 13.9 14.3 14.1 14.7 0.52", "68 (4 O) 1.89 2.02 17.8 18.2 18.3 17.7 0.90", "69 (4 O) 1.94 2.20 24.3 25.0 24.9 25.5 0.42", "70 (4 O) 1.94 2.01 -16.6 -16.9 -17.2 -17.0 0.83", "71 (4 O) 1.89 2.05 -26.9 -27.3 -28.2 -28.3 0.83"], "mean_size_of_C_Q_MHz": {"all": {"r²SCAN": 21.7, "LAK": 22.1, "HSE06": 22.2, "semicore r²SCAN": 22.5}, "the 8 with 4 O": {"r²SCAN": 22.3, "LAK": 22.7, "HSE06": 23.0, "semicore r²SCAN": 23.0}, "the 4 with 5 O": {"r²SCAN": 20.4, "LAK": 20.9, "HSE06": 20.5, "semicore r²SCAN": 21.4}}}, "¹⁷O": {"columns": "the atom (and its neighbours), its shortest and longest bonds in Å, C_Q in MHz in r²SCAN, LAK, HSE06 and semicore r²SCAN, and η in r²SCAN", "rows": ["72 (InGaZn) 1.81 2.38 -3.65 -3.37 -3.84 -3.66 0.79", "73 (In3Ga) 1.94 2.28 -2.63 -2.45 -2.71 -2.61 0.67", "74 (In3Ga) 1.91 2.35 1.62 1.42 1.78 1.63 0.47", "75 (InGa2) 1.83 2.08 5.00 4.70 5.16 5.01 0.17", "76 (In3Ga) 1.90 2.38 -3.25 -3.11 -3.34 -3.23 0.25", "77 (In3Ga) 1.87 2.29 2.26 2.11 2.38 2.27 0.54", "78 (In3Zn) 1.99 2.27 1.76 1.72 1.86 1.75 0.46", "79 (InGaZn) 1.80 2.11 4.70 4.27 4.96 4.70 0.55", "80 (InGa2) 1.85 2.12 4.70 4.42 4.88 4.71 0.77", "81 (In2Ga) 1.83 2.31 4.46 4.23 4.60 4.46 0.75", "82 (In2Zn) 2.01 2.10 4.12 3.80 4.33 4.10 0.05", "83 (In2Ga) 1.87 2.21 3.86 3.62 4.03 3.86 0.51", "84 (In2Ga) 1.81 2.28 5.06 4.71 5.29 5.07 0.68", "85 (In2Ga) 1.83 2.20 4.97 4.60 5.23 4.98 0.58", "86 (In3Zn) 1.94 2.41 2.42 2.27 2.54 2.40 0.83", "87 (In2Ga) 1.83 2.12 5.75 5.27 6.01 5.74 0.46", "88 (InGa2) 1.88 2.13 3.55 3.31 3.70 3.56 0.22", "89 (In2Zn) 1.89 2.11 6.32 5.85 6.55 6.30 0.60", "90 (Ga3) 1.80 1.96 4.52 4.27 4.65 4.54 0.58", "91 (In3Zn) 1.93 2.27 -1.65 -1.58 -1.67 -1.64 0.41", "92 (In2Ga) 1.82 2.22 4.59 4.28 4.83 4.59 0.10", "93 (In2Ga) 1.85 2.18 5.45 5.11 5.64 5.45 0.19", "94 (InGaZn) 1.81 2.13 -5.20 -4.88 -5.46 -5.20 0.81", "95 (In4) 2.13 2.29 2.94 2.84 3.02 2.93 0.30", "96 (Ga2Zn2) 1.90 2.05 2.59 2.55 2.61 2.60 0.31", "97 (In2Ga) 1.84 2.18 6.45 6.13 6.66 6.44 0.41", "98 (In3Zn) 2.07 2.25 -2.48 -2.28 -2.67 -2.48 0.64", "99 (In2GaZn) 2.02 2.18 -2.97 -2.78 -3.14 -2.96 0.20", "100 (In2Ga) 1.94 2.07 5.86 5.50 6.08 5.84 0.18", "101 (In2GaZn) 1.91 2.18 -2.23 -2.10 -2.34 -2.23 0.50", "102 (InGa2Zn) 1.99 2.19 3.46 3.25 3.60 3.46 0.53", "103 (InGaZn) 1.80 2.11 -3.60 -3.33 -3.82 -3.61 0.57", "104 (In3Ga) 1.85 2.32 -2.69 -2.60 -2.72 -2.69 0.97", "105 (In2Ga) 1.86 2.11 5.54 5.08 5.83 5.54 0.58", "106 (In4) 2.06 2.54 2.51 2.28 2.71 2.50 0.57", "107 (InGa2) 1.89 2.12 3.49 3.31 3.61 3.51 0.62", "108 (In2GaZn) 1.78 2.47 4.42 4.17 4.61 4.41 0.85", "109 (In3Ga) 2.00 2.23 -2.36 -2.16 -2.53 -2.34 0.10", "110 (In3Ga) 1.95 2.39 1.93 -1.84 2.06 1.92 0.96", "111 (In3Zn) 1.89 2.44 3.88 3.64 4.02 3.86 0.29", "112 (InGaZn) 1.92 2.06 4.47 4.22 4.64 4.48 0.22", "113 (In2Ga2) 2.04 2.20 -2.40 -2.22 -2.56 -2.39 0.69", "114 (In2Zn) 1.94 2.10 5.32 4.89 5.57 5.31 0.57", "115 (In2GaZn) 1.96 2.19 1.85 1.86 1.87 1.86 0.69", "116 (In2Zn) 1.95 2.16 3.13 3.02 3.27 3.12 0.71", "117 (In2Ga) 1.81 2.15 4.15 3.82 4.39 4.15 0.10", "118 (In3) 2.02 2.26 4.23 3.90 4.50 4.24 0.85", "119 (In3Zn) 2.06 2.27 2.59 2.45 2.75 2.61 0.76", "120 (In3) 2.10 2.15 4.61 4.16 4.91 4.60 0.49", "121 (In3Zn) 1.91 2.33 -1.95 -1.88 -1.99 -1.93 0.76", "122 (InGaZn) 1.85 2.09 5.55 5.20 5.76 5.56 0.62", "123 (In2GaZn) 1.97 2.20 1.69 1.63 1.82 1.70 0.98", "124 (InGaZn) 1.82 2.07 3.74 3.45 3.94 3.73 0.68", "125 (InGa2Zn) 1.89 2.24 -1.84 -1.72 -1.96 -1.85 0.82", "126 (Ga2Zn) 1.79 2.06 4.02 3.74 4.19 4.02 0.89", "127 (In2GaZn) 2.00 2.35 3.99 3.72 4.18 3.99 0.35", "128 (In2Zn) 1.96 2.07 5.07 4.66 5.31 5.07 0.63", "129 (Ga2Zn) 1.83 1.94 4.64 4.34 4.79 4.65 0.40", "130 (In2Ga2) 1.88 2.24 2.93 2.74 3.09 -2.94 1.00", "131 (In2GaZn) 1.95 2.19 1.81 1.64 1.96 1.80 0.63", "132 (In3) 2.06 2.11 5.02 4.51 5.37 5.02 0.46", "133 (In3Zn) 2.01 2.23 3.97 3.77 4.13 3.97 0.22", "134 (In2GaZn) 2.03 2.24 3.01 2.80 3.17 3.01 0.47", "135 (In2GaZn) 1.89 2.41 -3.70 -3.61 -3.80 -3.71 0.48", "136 (In2Ga) 1.86 2.11 5.23 4.78 5.51 5.24 0.49", "137 (In3Ga) 2.00 2.20 2.01 1.89 2.14 2.00 0.10", "138 (In2GaZn) 1.87 2.27 -1.57 -1.45 -1.67 -1.57 0.79", "139 (In2GaZn) 1.88 2.27 4.63 4.40 4.76 4.60 0.68", "140 (InGaZn) 1.82 2.13 5.21 4.82 5.43 5.22 0.31", "141 (InGa2) 1.88 2.11 4.41 4.04 4.67 4.42 0.20", "142 (In3Ga) 1.86 2.41 -2.99 -2.80 -3.12 -2.98 0.42", "143 (InGaZn) 1.81 2.07 3.90 3.58 4.08 3.89 0.65", "144 (InGa2) 1.85 2.20 6.05 5.61 6.31 6.06 0.26", "145 (In2GaZn) 1.86 2.44 -3.73 -3.46 -3.94 -3.73 0.20", "146 (Ga3) 1.86 1.88 4.18 3.85 4.35 4.19 0.24", "147 (In3Ga) 1.94 2.24 2.27 2.20 2.31 2.25 0.67", "148 (InGa2Zn) 1.95 2.31 3.16 3.03 3.24 3.15 0.59", "149 (In2Ga) 1.85 2.12 4.28 3.94 4.52 4.30 0.89", "150 (In2Ga) 1.78 2.30 4.82 4.43 5.06 4.82 0.47", "151 (In3Ga) 1.94 2.36 3.33 3.12 3.47 3.31 0.47", "152 (In2GaZn) 1.87 2.22 -1.33 -1.23 -1.41 -1.34 0.52", "153 (InGa2) 1.85 2.16 -4.66 -4.44 -4.84 -4.68 0.52", "154 (InGa2) 1.82 2.22 5.43 5.01 5.69 5.45 0.16", "155 (InGaZn) 1.86 2.13 3.35 3.14 3.52 3.35 0.63", "156 (Ga2Zn) 1.84 1.89 4.87 4.59 5.02 4.89 0.40", "157 (In3Zn) 2.07 2.44 2.92 2.74 3.11 2.92 0.10", "158 (InGaZn) 1.79 2.05 5.34 4.87 5.53 5.33 0.51", "159 (InGa2) 1.86 2.13 6.29 5.91 6.51 6.30 0.59", "160 (InGa2) 1.86 2.07 6.30 5.92 6.52 6.31 0.29", "161 (In4) 2.10 2.26 2.67 2.56 2.79 2.67 0.40", "162 (In2Ga) 1.85 2.21 4.20 3.88 4.43 4.20 0.51", "163 (In2GaZn) 1.90 2.20 1.52 1.46 1.60 1.51 0.71", "164 (InGa2) 1.90 2.21 6.16 5.80 6.40 6.17 0.33", "165 (InGaZn2) 2.04 2.24 -1.13 -1.08 -1.18 -1.13 0.61", "166 (InGa2) 1.84 2.13 -4.62 -4.43 -4.78 -4.62 0.85", "167 (In2Ga2) 1.83 2.57 -2.85 -2.67 -3.00 -2.86 0.96", "168 (In3) 2.07 2.13 6.16 5.75 6.39 6.14 0.33", "169 (In2Ga) 1.83 2.11 5.25 4.93 5.43 5.25 0.24", "170 (In2Ga) 1.85 2.17 5.12 4.72 5.38 5.12 0.53", "171 (Ga2Zn) 1.83 2.03 5.22 4.97 5.38 5.24 0.18", "172 (In3Zn2) 2.00 2.45 1.07 0.98 1.19 1.10 0.89", "173 (In4) 2.12 2.30 -2.23 -2.14 -2.29 -2.21 0.41"], "mean_size_of_C_Q_MHz": {"all": {"r²SCAN": 3.79, "LAK": 3.55, "HSE06": 3.96, "semicore r²SCAN": 3.79}, "the 55 with 3 metals": {"r²SCAN": 4.83, "LAK": 4.5, "HSE06": 5.05, "semicore r²SCAN": 4.84}, "the 46 with 4 metals": {"r²SCAN": 2.61, "LAK": 2.47, "HSE06": 2.73, "semicore r²SCAN": 2.61}}}, "run_times": ["r²SCAN ground state, with core levels and field gradients, in VASP (174 atoms): 671 s on 16 vCPUs (Intel Xeon).", "LAK ground state, with core levels and field gradients, in VASP (174 atoms): 831 s on 16 vCPUs (AMD EPYC).", "HSE06 ground state, with core levels and field gradients, in VASP (174 atoms): 2,844 s on 16 vCPUs (Intel Xeon).", "semicore r²SCAN ground state, with core levels and field gradients, in VASP (174 atoms): 2,792 s on 16 vCPUs (Intel Xeon)."]}